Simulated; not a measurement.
{"material": "amorphous SiO₂/largely crystalline HfO₂ with an oxide layer of 75% Ba and 25% Lu", "family": "dipole layers between amorphous silica and largely crystalline hafnia", "design": {"dopant": "Ba", "codopant": "Lu", "share": 25}, "added_cations_1e14_per_cm2": {"Ba": 5.44, "Lu": 1.81}, "method": "Learned potentials made this structure. NEP89 quenched the two films, and PET-MAD relaxed them, and then, with every mass set to 25 u, melted the middle of the stack at 5000 K, held it at 3200 K for 4.5 ps, cooled it to 1400 K in 9 ps and then to 100 K, and relaxed it. r²SCAN at 500 eV (PAW, Γ point, dipole correction) then relaxed it for up to 12 steps, towards 0.12 eV/Å. Atoms tagged 0 stayed where the potentials put them, and those tagged 2 moved as one body. The undoped stacks' and crystalline oxides' values were calculated beforehand in the DFT code, with the same PAW files. A threshold shift is the vacuum step of a blank, which is the same stack with a layer of HfO₂, less this stack's.", "check_against_measurements": "This method missed its check: for six elements, differences between mean shifts were 0.32 V off, where 0.25 was allowed and predicting no change gives 0.44. That supports a large change's direction, and not its size. The other quantities are unchecked. No measured shift was compared for Ba. No measured shift was compared for Lu.", "limits": "There is no silicon channel, gate metal or fixed charge, and the layer was put at the interface by hand. The potentials have no explicit long-range electrostatics. PET-MAD's energies favour large dipoles more than r²SCAN's do, so it probably exaggerates differences between layers. The slab's free faces can set its gap. The melt's height is fixed by an assumed volume for each oxide, which the added thickness mostly repeats.", "note": "This is one small glass. Its step scatters from glass to glass by 0.6 to 1.2 V, depending on the layer, so only the mean of many is a prediction. A state's shares are as the DFT code divides it among the atoms, and another division would give other shares.", "zero_of_the_shifts": "The blank only adds HfO₂ to HfO₂, which should shift nothing, yet its vacuum step lies 0.26 ± 0.05 V from that of the stack with no layer, for an unknown cause. So the zero of these shifts is unsure by about that much, and those from the blank were mostly more negative than the measured ones.", "threshold_shift_of_all_cells_V": {"mean": -1.091, "standard_error": 0.083, "cells": 128, "mean_from_the_stack_with_no_layer": -0.827}, "r2SCAN": {"vacuum_step_hafnia_less_silica_eV": -0.397, "slab_gap_eV": 3.501, "highest_filled_state_shares": {"O": 0.93, "Si": 0.0, "Hf": 0.04, "Ba": 0.03, "Lu": 0.0}, "lowest_empty_state_shares": {"O": 0.49, "Si": 0.02, "Hf": 0.15, "Ba": 0.33, "Lu": 0.01}, "threshold_shift_V": -0.601, "largest_force_left_eV_per_angstrom": 0.214, "dopants": {"Ba": {"effective_coordination_number": 5.46, "oxygen_bond_angstrom": 2.716, "share_of_its_oxygens_on_Si": 0.59, "share_of_its_oxygens_on_Hf": 0.48}, "Lu": {"effective_coordination_number": 5.6, "oxygen_bond_angstrom": 2.193, "share_of_its_oxygens_on_Si": 0.42, "share_of_its_oxygens_on_Hf": 0.58}}, "Si_O_Si_bridges": 42, "oxygens_on_one_Si": 12, "O_O_bonds": 0}, "structure_from_the_learned_potentials": {"cell_angstrom": [10.5, 10.5, 30.0], "elements": "O O Si Si Si Si O Si O O O Si O O O O O O O O Si Si Si Si O O O O O O O Si O O O O O O Si O Si O O O Si Si Si Si O O Si Si Si O O O Si O O O O O O Si Si Si O O O O O O Hf O O O Hf O Hf O O Hf Hf O Hf O O O O Hf O Hf Hf O O O O O O O O O O O O O O O O Hf O O Hf Hf O Hf O O O O Hf Hf Hf O Hf Hf Hf Hf O O O O O O Hf O O O O Hf Hf O O Hf O O Ba O Ba Ba Lu O O Ba O O Lu O Ba O Ba", "tags": "01000011111001110101001001000010001001101101101111101111101100010011000011211122222122212221112211222121211111121222211212121221121122211211212111111111111111111", "positions_angstrom": [[1.488, 1.186, 7.138], [3.434, 1.386, 10.121], [5.208, 3.607, 6.482], [2.001, 6.512, 8.703], [0.108, 1.765, 7.833], [2.524, 10.424, 6.912], [9.045, 2.868, 11.329], [7.112, 8.664, 12.628], [4.389, 3.055, 11.813], [3.898, 2.246, 15.576], [5.72, 9.479, 12.998], [10.142, 4.735, 8.132], [2.964, 9.984, 8.431], [9.784, 8.755, 10.489], [4.764, 9.678, 10.449], [6.797, 7.161, 13.155], [0.076, 7.246, 5.339], [0.317, 6.342, 14.88], [6.92, 10.474, 6.351], [3.578, 8.22, 12.2], [5.449, 0.636, 6.685], [6.545, 5.991, 6.624], [4.521, 4.646, 11.803], [3.738, 6.014, 6.347], [5.057, 3.62, 8.099], [6.767, 3.823, 10.034], [7.717, 6.801, 5.868], [5.443, 2.107, 6.005], [2.614, 6.814, 5.515], [1.752, 9.341, 5.98], [2.311, 7.024, 10.199], [5.653, 4.68, 9.162], [9.348, 0.839, 7.323], [1.266, 7.563, 7.707], [7.243, 8.697, 11.015], [9.539, 5.99, 7.312], [3.376, 6.123, 7.932], [0.383, 3.022, 18.621], [8.242, 4.105, 10.61], [9.103, 8.836, 6.454], [0.406, 3.664, 17.068], [0.104, 1.706, 9.474], [10.342, 3.314, 7.352], [10.475, 0.721, 12.064], [7.167, 5.581, 13.125], [9.23, 7.217, 6.268], [3.233, 1.883, 11.682], [4.421, 9.595, 12.023], [4.709, 5.272, 10.316], [9.164, 4.579, 9.403], [9.71, 1.419, 10.834], [4.172, 0.146, 9.31], [2.632, 6.975, 11.775], [8.124, 5.213, 11.813], [1.255, 7.178, 12.617], [0.918, 8.961, 14.351], [1.384, 7.407, 14.351], [7.96, 9.428, 8.548], [1.983, 2.495, 12.432], [8.407, 9.194, 13.396], [6.523, 4.466, 6.056], [3.907, 4.44, 5.919], [3.986, 0.092, 6.165], [8.389, 9.427, 10.092], [1.427, 7.761, 6.09], [8.323, 10.082, 7.121], [3.625, 0.441, 12.501], [5.682, 4.906, 12.903], [5.176, 6.732, 6.157], [1.083, 5.178, 8.743], [6.45, 5.825, 8.275], [5.37, 0.556, 8.304], [7.594, 1.77, 20.557], [2.417, 5.642, 20.941], [7.55, 4.273, 22.839], [7.896, 5.11, 14.44], [4.196, 1.324, 17.265], [9.281, 8.154, 20.688], [7.551, 8.054, 24.218], [0.556, 6.807, 22.637], [4.051, 4.278, 22.849], [5.801, 5.389, 23.122], [4.049, 8.057, 24.224], [7.455, 8.37, 18.873], [5.801, 0.145, 23.131], [0.551, 4.278, 22.848], [9.3, 1.508, 24.611], [5.753, 0.133, 17.119], [2.3, 1.513, 24.618], [4.051, 2.809, 24.242], [5.801, 1.51, 24.608], [0.567, 7.093, 20.496], [7.541, 7.071, 20.502], [4.279, 2.989, 18.626], [2.301, 9.205, 24.655], [2.301, 3.957, 24.661], [1.901, 4.352, 17.102], [0.46, 0.396, 19.002], [9.297, 3.953, 24.66], [0.554, 9.532, 22.838], [4.043, 1.56, 22.655], [5.782, 8.201, 20.794], [2.299, 6.762, 24.602], [7.61, 0.431, 19.076], [7.549, 1.555, 22.653], [9.337, 2.936, 20.688], [9.312, 0.425, 20.997], [5.788, 5.644, 20.957], [5.847, 0.415, 20.991], [5.831, 4.344, 19.386], [2.84, 10.414, 16.912], [4.039, 6.808, 22.638], [9.342, 9.57, 19.102], [0.553, 8.055, 24.223], [5.803, 9.201, 24.65], [2.301, 0.151, 23.136], [7.551, 9.528, 22.832], [4.286, 8.366, 18.702], [0.48, 8.269, 18.809], [4.049, 9.532, 22.838], [5.878, 9.646, 19.307], [0.551, 2.808, 24.243], [4.017, 1.791, 20.605], [9.302, 6.758, 24.59], [0.524, 1.69, 20.49], [9.301, 5.389, 23.122], [2.3, 5.395, 23.127], [4.067, 7.077, 20.438], [5.762, 2.951, 20.812], [5.804, 3.955, 24.661], [2.868, 7.125, 14.879], [2.264, 0.472, 21.001], [5.799, 6.761, 24.589], [0.552, 1.56, 22.656], [7.551, 2.806, 24.239], [2.356, 8.141, 20.609], [9.15, 9.629, 17.127], [9.3, 9.198, 24.648], [2.298, 2.942, 20.463], [9.203, 4.42, 19.293], [9.302, 0.145, 23.131], [4.1, 5.562, 18.93], [7.549, 6.801, 22.634], [2.322, 4.492, 19.195], [0.208, 2.704, 15.786], [8.405, 0.529, 10.469], [1.758, 0.931, 14.657], [0.558, 5.531, 19.219], [8.169, 1.242, 16.644], [10.258, 4.198, 13.567], [10.283, 9.184, 12.482], [7.48, 5.651, 18.967], [9.193, 5.649, 20.962], [8.959, 7.117, 16.428], [4.089, 0.423, 19.19], [9.576, 4.608, 17.209], [2.244, 9.631, 19.038], [7.484, 3.134, 18.897], [4.527, 8.612, 16.04], [3.226, 5.528, 12.306], [3.738, 4.634, 15.288]]}, "structure_after_r2SCAN": {"cell_angstrom": [10.5, 10.5, 30.0], "elements": "O O Si Si Si Si O Si O O O Si O O O O O O O O Si Si Si Si O O O O O O O Si O O O O O O Si O Si O O O Si Si Si Si O O Si Si Si O O O Si O O O O O O Si Si Si O O O O O O Hf O O O Hf O Hf O O Hf Hf O Hf O O O O Hf O Hf Hf O O O O O O O O O O O O O O O O Hf O O Hf Hf O Hf O O O O Hf Hf Hf O Hf Hf Hf Hf O O O O O O Hf O O O O Hf Hf O O Hf O O Ba O Ba Ba Lu O O Ba O O Lu O Ba O Ba", "tags": "01000011111001110101001001000010001001101101101111101111101100010011000011211122222122212221112211222121211111121222211212121221121122211211212111111111111111111", "positions_angstrom": [[1.488, 1.186, 7.138], [3.439, 1.371, 10.105], [5.208, 3.607, 6.482], [2.001, 6.512, 8.703], [0.108, 1.765, 7.833], [2.524, 10.424, 6.912], [9.01, 2.881, 11.305], [7.206, 8.572, 12.629], [4.396, 3.042, 11.786], [3.876, 2.894, 15.094], [5.852, 9.473, 12.965], [10.142, 4.735, 8.132], [2.964, 9.984, 8.431], [9.843, 8.806, 10.444], [4.85, 9.709, 10.42], [6.899, 7.093, 13.235], [0.076, 7.246, 5.339], [0.409, 6.594, 14.734], [6.92, 10.474, 6.351], [3.796, 8.178, 12.116], [5.449, 0.636, 6.685], [6.545, 5.991, 6.624], [4.481, 4.628, 11.789], [3.738, 6.014, 6.347], [5.057, 3.62, 8.099], [6.76, 3.816, 10.019], [7.717, 6.801, 5.868], [5.443, 2.107, 6.005], [2.614, 6.814, 5.515], [1.752, 9.341, 5.98], [2.342, 7.057, 10.169], [5.653, 4.68, 9.162], [9.348, 0.839, 7.323], [1.266, 7.563, 7.707], [7.324, 8.593, 11.014], [9.539, 5.99, 7.312], [3.376, 6.123, 7.932], [0.567, 3.993, 18.297], [8.23, 4.116, 10.584], [9.103, 8.836, 6.454], [0.55, 4.549, 16.69], [0.072, 1.704, 9.466], [10.342, 3.314, 7.352], [10.442, 0.786, 12.063], [7.206, 5.492, 13.082], [9.23, 7.217, 6.268], [3.253, 1.865, 11.665], [4.543, 9.61, 11.996], [4.681, 5.256, 10.297], [9.16, 4.58, 9.384], [9.669, 1.438, 10.822], [4.172, 0.146, 9.31], [2.74, 7.037, 11.725], [8.14, 5.278, 11.724], [1.394, 7.399, 12.554], [0.968, 9.161, 14.346], [1.523, 7.634, 14.293], [7.96, 9.428, 8.548], [1.947, 2.482, 12.277], [8.519, 9.089, 13.382], [6.523, 4.466, 6.056], [3.907, 4.44, 5.919], [3.986, 0.092, 6.165], [8.408, 9.414, 10.086], [1.427, 7.761, 6.09], [8.323, 10.082, 7.121], [3.703, 0.428, 12.487], [5.682, 4.95, 12.811], [5.176, 6.732, 6.157], [1.083, 5.178, 8.743], [6.45, 5.825, 8.275], [5.37, 0.556, 8.304], [7.814, 2.715, 20.137], [2.598, 6.571, 20.519], [7.757, 5.236, 22.407], [7.906, 4.808, 14.304], [4.406, 2.053, 16.76], [9.469, 9.155, 20.24], [7.758, 9.016, 23.786], [0.762, 7.77, 22.204], [4.257, 5.241, 22.416], [6.008, 6.352, 22.69], [4.256, 9.019, 23.792], [7.696, 9.315, 18.39], [6.008, 1.108, 22.698], [0.758, 5.24, 22.416], [9.507, 2.471, 24.178], [5.949, 0.861, 16.65], [2.506, 2.475, 24.186], [4.257, 3.771, 23.81], [6.008, 2.473, 24.176], [0.728, 8.073, 20.081], [7.748, 8.035, 20.064], [4.814, 3.871, 17.829], [2.508, 10.168, 24.223], [2.507, 4.92, 24.229], [2.062, 5.188, 16.716], [0.715, 1.37, 18.582], [9.504, 4.916, 24.228], [0.76, 10.494, 22.406], [4.25, 2.522, 22.223], [6.014, 9.15, 20.356], [2.506, 7.725, 24.169], [7.791, 1.393, 18.634], [7.756, 2.518, 22.221], [9.551, 3.901, 20.328], [9.525, 1.396, 20.537], [5.969, 6.589, 20.51], [6.057, 1.357, 20.55], [6.047, 5.258, 18.918], [3.055, 11.065, 16.558], [4.245, 7.77, 22.206], [9.554, 10.602, 18.627], [0.759, 9.018, 23.791], [6.01, 10.164, 24.218], [2.508, 1.114, 22.704], [7.758, 10.49, 22.4], [4.485, 9.243, 18.343], [0.653, 9.23, 18.35], [4.256, 10.495, 22.406], [6.105, 10.566, 18.856], [0.757, 3.771, 23.81], [4.264, 2.68, 20.191], [9.509, 7.721, 24.158], [0.749, 2.659, 20.065], [9.507, 6.351, 22.69], [2.507, 6.358, 22.695], [4.278, 7.98, 20.025], [5.93, 3.901, 20.359], [6.01, 4.917, 24.229], [3.016, 7.46, 14.791], [2.488, 1.425, 20.58], [6.006, 7.724, 24.156], [0.759, 2.523, 22.223], [7.757, 3.769, 23.806], [2.544, 9.055, 20.208], [9.436, 10.768, 16.652], [9.506, 10.161, 24.216], [2.622, 3.861, 19.896], [9.391, 5.36, 18.915], [9.509, 1.108, 22.699], [4.269, 6.435, 18.472], [7.756, 7.764, 22.202], [2.443, 5.481, 18.767], [0.309, 3.456, 15.534], [8.376, 0.511, 10.487], [1.517, 1.312, 14.693], [0.724, 6.547, 18.761], [8.221, 2.438, 16.238], [10.613, 4.558, 13.198], [10.387, 9.256, 12.428], [7.672, 6.599, 18.538], [9.408, 6.641, 20.539], [9.333, 8.137, 16.195], [4.31, 1.35, 18.734], [9.706, 5.459, 16.857], [2.457, 10.543, 18.671], [7.732, 4.074, 18.521], [4.63, 9.207, 15.776], [3.194, 5.548, 12.277], [4.287, 5.268, 15.406]]}, "run_times": ["melt and quench of 2 cells with the learned potential PET-MAD, 64 runs (161 atoms): 1,954 to 5,116 s each on 4 vCPUs (AMD EPYC, Intel Xeon).", "r²SCAN relaxation, 128 runs (161 atoms): 110 to 1,022 s each on 16 vCPUs (AMD EPYC, Intel Xeon).", "HSE06 single point, 4 runs (161 atoms): 421 to 685 s each on 16 vCPUs (AMD EPYC, Intel Xeon)."]}